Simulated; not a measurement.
{"formula": "BaCoP", "space_group": "Cmce", "property": "phonon-limited electrical resistivity", "method": {"name": "An attempt at harmonic phonons and their coupling to each spin's electrons by linear response in PBEsol, without spin–orbit coupling", "program": "dft", "known_error": "It leaves out magnons and disorder of the spins, and in our tests it gave 0.24 to 0.79 times the measured resistivities of seven magnets that are ordered at 300 K, and Fe's current a polarisation of 21%, against 77% measured in a film (arXiv:2412.20531)."}, "notes": ["It's in PBEsol since we don't run r²SCAN's linear response on magnets.", "The remaining notes are on the crystal's structure and ground state.", "r²SCAN puts the magnetic metals Cr, Fe and Co too low in energy beside many of their compounds, so one that has been made can seem unstable, most of all where that element is among its competing phases.", "r²SCAN can give a metal moments that are too large, or that the real one lacks, and can choose the wrong order."], "caution": "The crystal's structure or ground state is in some doubt; see the notes after the results.", "structure": {"cell": {"a": 9.925, "b": 7.383, "c": 7.366}, "sites": [["Ba", "8d", 0.1852, 0, 0], ["Co", "8f", 0, 0.1184, 0.3806], ["P", "8f", 0, 0.1733, 0.6727]], "relaxed_in": "r²SCAN", "starting_structure": "a calculated one from the Open Quantum Materials Database"}, "values": {"resistivity_300K_microohm_cm": null}, "ground_state": {"method": "r²SCAN", "program": "dft", "energy_above_hull_meV_per_atom": 34, "magnetic_order": "antiferromagnetic"}, "notes_on_the_results": {"notes": ["No value is given. PBEsol loses its moments, so the response would be of another state than the ground state's. Either state may be the real one.", "The remaining notes are on the crystal's structure and ground state.", "In its magnetic order, a distortion strains the crystal by up to 0.3% and shifts atoms by up to 0.01 Å, which is averaged out in the structure that is given."]}, "run_times": {"this_property": ["PBEsol single point, 2 runs (24 atoms, spin-polarised): 23 s (20 k-points) and 62 s (200 k-points) on 16 vCPUs.", "PBEsol relaxation, 2 runs (24 atoms): 73 s (84 k-points, 6 steps) and 92 s (200 k-points, 2 steps) on 16 vCPUs (Intel Xeon).", "Together these used 67 vCPU-minutes."]}}